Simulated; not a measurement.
{"formula": "Sc2RuPtGa4", "space_group": "Amm2", "property": "optical response and colour of a metal", "method": {"name": "r²SCAN", "program": "dft", "known_error": "In our tests on 21 metals, its reflectance near 633 nm missed the measured one by 4 percentage points in the median, but by 19 to 28 in copper, TiN and AuAl₂, and in an earlier test by 38 in VN."}, "notes": ["The spectrum is that of independent particles, without local fields or spin–orbit coupling. The free electrons' damping isn't calculated, but taken as 0.1 eV. The transitions between bands are smeared by 0.1 eV, and their lifetimes, which would smooth peaks and dips, are left out.", "A reflectance is a flat surface's at normal incidence, and the colour is that of its mirror reflection in daylight. They and ε are means over polarisations. The film is free-standing and has that mean ε, and the sunlight is AM1.5G. The sphere is far smaller than the wavelength, and a value for a range is a mean over photon energy.", "The lowest plasmon is taken as the first energy at which ε₁ rises through zero with an ε₂ under 2, or under 5 if that zero is sharp. The strongest peak of energy loss can lie far higher. Over 8 eV ε₁ often grazes zero, so the plasmon can be many eV wide, and another zero could have counted. Its energy hasn't been tested against measurement."], "structure": {"cell": {"a": 6.566, "b": 4.221, "c": 9.69}, "sites": [["Sc", "2a", 0, 0, 0], ["Sc", "2b", 0.5, 0, 0.1635], ["Ru", "2a", 0, 0, 0.2805], ["Pt", "2b", 0.5, 0, 0.8761], ["Ga", "4c", 0.1976, 0, 0.7091], ["Ga", "4c", 0.2981, 0, 0.4459]], "relaxed_in": "r²SCAN", "starting_structure": "a calculated one from the Open Quantum Materials Database"}, "values": {"unscreened_plasma_energy_of_free_electrons_eV": 4.08, "least_unscreened_plasma_energy_over_polarisations_eV": 3.36, "polarisation_of_plasmon_and_onset": "along b", "lowest_plasmon_eV": 14.75, "interband_onset_eV": null, "reflectance_percent": {"450 nm": 50, "550 nm": 48, "633 nm": 55, "650 nm": 55}, "permittivity_at_633_nm": {"ε1": -1.5, "ε2": 17}, "interband_ε2": {"0.5 eV": 89, "0.75 eV": 37, "1 eV": 28, "1.25 eV": 23, "1.5 eV": 20, "2 eV": 16, "3 eV": 12, "5 eV": 9.6}, "plasmonic_quality_−ε1/ε2_at_633_nm": 0.09, "colour_CIELAB": {"L*": 76, "a*": 3, "b*": 0, "C*": 3}, "sunlight_absorbed_by_an_opaque_piece_percent": 42, "daylight_through_a_10_nm_film_percent": 27, "width_of_hyperbolic_range_eV": 0.0, "absorption_of_a_small_sphere_in_water_um2_per_um3": {"400 to 700 nm": 16, "700 to 1350 nm": 5.9}, "mean_interband_ε2_from_800_to_2500_nm": 33}, "ground_state": {"method": "r²SCAN", "program": "dft", "energy_above_hull_meV_per_atom": 60, "magnetic_order": "none"}, "notes_on_the_results": {"notes": ["The free electrons' plasma energy is 4.08 eV (3.4 along a, 4.8 along b and 3.9 along c). The plasmon is given for light polarised along b, where the crystal conducts best. That polarisation's ε₁ first rises through zero at 2.32 eV, but with an ε₂ of 9.9 that is too damped to count as a plasmon. The lowest zero that is sharp, or has little loss, is the plasmon at 14.75 eV.", "For light polarised along b, the ε₂ of the transitions between bands is already over 1 at 0.3 eV, the lowest energy that is looked at, so no onset is given. A clear window, in which it stays under 1 just above the plasmon, is looked for only where the plasmon lies under 5 eV.", "At 633 nm, by axis, ε is −3.6 + 22i along a, −6.2 + 12i along b and 5.3 + 17i along c. Depending on the polarisation, it reflects 59% along a, 58% along b and 47% along c, a contrast of 12 points.", "The absorption of a small sphere of it in water has no strong, clear peak between 0.5 and 5 eV, but rises to 54 μm² per μm³ by 5 eV. The sphere's plasmon needs ε₁ near −3.5 and a small ε₂.", "From 1.13 eV to 4.89 eV, ε₁ is negative for one polarisation and positive for another. But to count as hyperbolic it has to be larger in size than ε₂ in both, and no such range is 0.05 eV wide. Within that stretch it comes nearest at 2.08 eV, where ε is −3.0 + 20i along a, −4.0 + 10i along b and 6.4 + 17i along c."]}, "run_times": {"this_property": ["r²SCAN single point with independent-particle optics (8 atoms, 480 k-points, 240-point k-mesh for the optics, 117 bands, k·p interpolation between the k-points): 2.0 min on 4 vCPUs (AMD EPYC)."]}}